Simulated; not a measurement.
{"series": "A molecule breaks one of a surface atom's bonds (the etchant: HCl; the proton's relay: none; the surface: Si(100)-(2×1), with one Cl on each dimer atom; the site: 1; the atom's end groups: Cl; the atom's bonds to the solid: 3; the dopant: P; the kind of bond: one to the solid)", "what_changes": "the bond", "about": "These values are gathered from the members' own records, and the series may have further members that aren't given here. A pair of members is compared in the methods that have both. The methods disagree on it if two put it in opposite orders, each by more than any stated margin, and it's otherwise too close to tell if one is within that margin. Signs are counted likewise. A percentage is null where the mean size is within the margin. Agreement between methods doesn't show that they're right.", "quantities": [{"quantity": "the adsorption energy, in eV", "methods_and_checks": ["Plane-wave PAW DFT on slabs in VASP 6.6.1, with no zero-point terms. A learned potential proposed the structures, r²SCAN+rVV10 converged them, and any other method is a single point on those. Where 17 saddles from the same search were set against experiments, mostly for small molecules on silicon and metals, r²SCAN+rVV10's energy from the gas was off by 0.38 eV on average (70% of their mean size), and too low in 16. Against seven measured activation energies of eliminations from silanes, halodisilanes and germanes in the gas, r²SCAN+rVV10 with zero-point terms was off by 0.18 eV on average (8%), and missed our mark on the changes between like reactions (0.28 eV off, or about 100% of their mean size). On those molecules ωB97M-V (7%) and CCSD(T) (5%) met our marks. The highest step of one atom's removal didn't predict the measured activation energies of eight whole etches of Si and SiO₂, and missed our mark. Three of those, all by halogens or their atoms, had a stage for which no path to a stable product was found, and the other five were off by 0.8 eV on average (about 80%). These checks, and any counts of repeated searches, are from calculations in our DFT code, another code. The quickest 26 of 28 steps that were searched afresh in both codes had the same sort of outcome, though in one a search found only a part of the path. Their r²SCAN+rVV10 barriers and other energies differed by a mean 0.018 eV (under 2%), and by at most 0.05 eV but for two reaction energies (0.13 and 0.28 eV), whose searches probably found different products. The other 2 weren't compared. RPBE has no dispersion term, so can put a state that dispersion binds, as it does a large adsorbed molecule, far too high. The methods' agreement is therefore also counted without it."], "members": [{"member": "to *Si (a back bond)", "note": "Its own record lists a doubt.", "r²SCAN+rVV10": -0.13, "HSE06-D3(BJ)": -0.13, "rev-vdW-DF2": -0.11, "RPBE": 0.06}, {"member": "to *SiCl (a dimer bond)", "note": "Its own record lists a doubt.", "r²SCAN+rVV10": -0.15, "HSE06-D3(BJ)": -0.16, "rev-vdW-DF2": -0.14, "RPBE": 0.04}], "agreement": {"margin": 0.03, "all methods but RPBE": {"on_each_member's_sign": {"agree": 2, "disagree": 0}, "on_each_pair's_order": {"agree": 0, "disagree": 0, "too_close_to_tell": 1}}, "all methods": {"on_each_member's_sign": {"agree": 0, "disagree": 2}, "on_each_pair's_order": {"agree": 0, "disagree": 0, "too_close_to_tell": 1}}, "HSE06-D3(BJ) against r²SCAN+rVV10": {"on_each_member's_sign": {"agree": 2, "disagree": 0}, "on_each_pair's_order": {"agree": 0, "disagree": 0, "too_close_to_tell": 1}, "mean_difference": -0.005, "mean_absolute_difference_as_percent_of_the_mean_size": 3.6, "mean_absolute_difference_in_changes_between_members_as_percent_of_their_mean_size": null}, "rev-vdW-DF2 against r²SCAN+rVV10": {"on_each_member's_sign": {"agree": 2, "disagree": 0}, "on_each_pair's_order": {"agree": 0, "disagree": 0, "too_close_to_tell": 1}, "mean_difference": 0.015, "mean_absolute_difference_as_percent_of_the_mean_size": 10.7, "mean_absolute_difference_in_changes_between_members_as_percent_of_their_mean_size": null}, "RPBE against r²SCAN+rVV10": {"on_each_member's_sign": {"agree": 0, "disagree": 2}, "on_each_pair's_order": {"agree": 0, "disagree": 0, "too_close_to_tell": 1}, "mean_difference": 0.19, "mean_absolute_difference_as_percent_of_the_mean_size": 135.7, "mean_absolute_difference_in_changes_between_members_as_percent_of_their_mean_size": null}}}]}